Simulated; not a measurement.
{"formula": "Li8OsO6", "space_group": "P-1", "property": "electric field gradients and quadrupole couplings", "method": {"name": "r²SCAN", "program": "dft", "known_error": "These runs use the DFT code's usual PAW data, as the ground state did."}, "notes": ["The gradients are for atoms at rest. Vzz is the tensor's principal value of largest size. A coupling is the size of eQVzz/h, for the isotope's tabulated quadrupole moment Q (Stone, IAEA, INDC(NDS)-0833, 2021). A site's number counts its element's sites in the structure's order.", "Spin–orbit coupling is left out, which can move the gradients at and beside Os. In our tests it moved some heavy elements' by next to nothing, and Bi's in Bi₂Se₃ by over half.", "We haven't compared a gradient at Os with measurement, so the known error doesn't cover it.", "The gradients are those of the magnetic state, whose order, uneven filling of the orbitals or slight distortion can give a site a gradient or an asymmetry that the structure's symmetry forbids. Where it makes a site's atoms differ, the largest is given. An NQR line leaves out the hyperfine field of that order, which would split it.", "The gradient at Os depends on how its open d shell is filled, which spin–orbit coupling, left out here, can change. In our tests on four salts of Fe with nearly degenerate d orbitals, the splittings were mostly 1.6 to 3 times too large.", "The remaining notes are on the crystal's structure and ground state.", "With spin–orbit coupling a gap in r²SCAN is usually too narrow, so it needn't be nearer the real one than the gap without.", "The magnetic orders were compared without spin–orbit coupling, which is strong on Os, and can change which is lowest.", "r²SCAN can choose the wrong magnetic order, or give one to a crystal that really has none."], "caution": "Some of these results are doubtful; see the notes after them.", "structure": {"cell": {"a": 5.312, "b": 5.409, "c": 5.852, "alpha": 90.88, "beta": 116.39, "gamma": 119.15}, "sites": [["Li", "2i", 0.1315, 0.2351, 0.6442], ["Li", "2i", 0.2568, 0.4912, 0.3605], ["Li", "2i", 0.304, 0.6375, 0.9772], ["Li", "2i", 0.4191, 0.8994, 0.6531], ["Os", "1a", 0, 0, 0], ["O", "2i", 0.134, 0.9062, 0.7578], ["O", "2i", 0.1524, 0.7623, 0.2411], ["O", "2i", 0.477, 0.3891, 0.2376]], "relaxed_in": "r²SCAN", "starting_structure": "a calculated one from the Open Quantum Materials Database"}, "values": {"sites": {"Li1": {"Vzz_1e21_V_per_m2": 0.092, "asymmetry": 0.77, "isotope": "7Li", "quadrupole_coupling_size_MHz": 0.089, "highest_NQR_line_MHz": 0.048}, "Li2": {"Vzz_1e21_V_per_m2": -0.094, "asymmetry": 0.32, "isotope": "7Li", "quadrupole_coupling_size_MHz": 0.091, "highest_NQR_line_MHz": 0.046}, "Li3": {"Vzz_1e21_V_per_m2": 0.077, "asymmetry": 0.66, "isotope": "7Li", "quadrupole_coupling_size_MHz": 0.074, "highest_NQR_line_MHz": 0.04}, "Li4": {"Vzz_1e21_V_per_m2": 0.1, "asymmetry": 0.87, "isotope": "7Li", "quadrupole_coupling_size_MHz": 0.096, "highest_NQR_line_MHz": 0.054}, "Os": {"Vzz_1e21_V_per_m2": 24.9, "asymmetry": 0.45, "Vzz_axis": "at 21° to its shortest bond (to O)", "isotope": "189Os", "quadrupole_coupling_size_MHz": 517, "highest_NQR_line_MHz": 267}, "O1": {"Vzz_1e21_V_per_m2": 5.35, "asymmetry": 0.22, "isotope": "17O", "quadrupole_coupling_size_MHz": 3.31, "highest_NQR_line_MHz": 0.984}, "O2": {"Vzz_1e21_V_per_m2": 7.24, "asymmetry": 0.47, "isotope": "17O", "quadrupole_coupling_size_MHz": 4.48, "highest_NQR_line_MHz": 1.29}, "O3": {"Vzz_1e21_V_per_m2": 7.29, "asymmetry": 0.23, "isotope": "17O", "quadrupole_coupling_size_MHz": 4.51, "highest_NQR_line_MHz": 1.34}}}, "ground_state": {"method": "r²SCAN", "program": "dft", "energy_above_hull_meV_per_atom": 46, "magnetic_order": "antiferromagnetic"}, "notes_on_the_results": {"notes": ["By Löwdin's projections in the DFT code, Os's d orbitals hold 6.10 electrons, and dxy + dx²−y² − (dxz + dyz)/2 − dz² is +0.64, with z along the axis of Vzz. These counts move charge from anions to cations, so they compare only between sites with like neighbours, and to about 0.03 electron. A positive imbalance makes Vzz more positive, but uneven p orbitals, which aren't counted, often outweigh it.", "Where the asymmetry is near 1, Vzz's sign and axis say little.", "The remaining notes are on the crystal's structure and ground state.", "The crystal's relaxation began in space group R-3 with 15 atoms in the primitive cell, and didn't keep that symmetry.", "Without a U, the gap in r²SCAN of a compound with moments on an open d shell can be several times too narrow.", "By the formula's charges, its Os has four 5d electrons, and in an octahedron spin–orbit coupling usually leaves such an ion with no moment (J = 0). So the real crystal may well have no moments on Os, and no order of them. In our tests K₂OsBr₆ and Ba₂YIrO₆ kept their moments even with the coupling, though both are really non-magnetic (Warzanowski et al., doi:10.1103/PhysRevB.108.125120, 2023; and Hammerath et al., arXiv:1707.06027, 2017)."]}, "run_times": {"this_property": ["r²SCAN single point with electric field gradients (30 atoms, 160 k-points, spin-polarised): 22 s on 16 vCPUs (Intel Xeon).", "r²SCAN single point (30 atoms, 160 k-points, spin-polarised): 80 s on 16 vCPUs (Intel Xeon).", "Together these used 27 vCPU-minutes."]}}